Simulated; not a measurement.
{"formula": "Mg3Si6P8", "space_group": "P4_332", "property": "point defect", "of": {"defect": "As on P's site", "site": ["P", "8c", 0.3537, 0.3537, 0.3537]}, "method": {"name": "HSE06 supercell at one k-point, with the atoms held where r²SCAN left them after a search in PBEsol, and corrected for its size", "program": "VASP 6.6.1, with our DFT code for the band gap and the permittivities, and pydefect 0.10.1 for the correction"}, "notes": ["An electron that might trap itself beside it wasn't sought. Only the nearest neighbours are listed, so longer bonds may be left out.", "The remaining notes are on the crystal's structure and ground state.", "The gap in r²SCAN is typically 20 to 30% too narrow, by our tests."], "caution": "Some of these results are doubtful; see the notes after them.", "structure": {"cell": {"a": 11.287}, "sites": [["Mg", "4a", 0.125, 0.125, 0.125], ["Mg", "8c", 0.4888, 0.4888, 0.4888], ["Si", "24e", 0.049, 0.3198, 0.4205], ["P", "8c", 0.3537, 0.3537, 0.3537], ["P", "24e", 0.1117, 0.1374, 0.3757]], "relaxed_in": "r²SCAN", "starting_structure": "a calculated one from the Open Quantum Materials Database"}, "values": {"host_band_gap_eV": 2.69, "stable_charges": [0], "transition_levels": []}, "ground_state": {"method": "r²SCAN", "program": "our DFT code", "energy_above_hull_meV_per_atom": 8, "magnetic_order": "none"}, "notes_on_the_results": {"notes": ["Charges from +2 to −2 were calculated, in a supercell of 68 atoms whose images lie 11.3 Å apart. There, at one mean-value k-point, away from Γ, VASP relaxed 17 defect structures with PBEsol, and then, with r²SCAN, the best at each charge that the defect held. A relaxation stops, often at its first step in the second functional, once it is predicted to gain under 4 meV more in the first or 8 meV in the second, and that gain is counted. One that runs out of steps may have up to 50 meV left. The size correction (after Kumagai and Oba) uses a static permittivity of 10.9. Of two sites it is on the one that is lowest at a charge of 0, by 0.03 eV in PBEsol. Its other charges were started only there, and on another site its levels may differ.", "VASP then ran HSE06 on two of the defect's structures and on the perfect cell, with the atoms held. Those are the states that were stable in r²SCAN or might become so, and the hybrid hasn't tested any other charge. The valence-band top is the perfect cell's highest level, moved by r²SCAN's step from its k-point to the true top, and the gap of 2.7 eV is HSE06's by our DFT code.", "The defect is neutral at every Fermi level, with no level found in the gap. No positive state was found to be stable in the gap. No negative state was found to be stable in the gap (though the crossing (0/−2) lies only 0.16 eV inside the conduction band).", "Counting from the valence-band top, the study from r²SCAN's energies, in the same gap, has no level in the gap.", "At a charge of 0, it has 3 Si at 2.42 Å and 1 Mg at 2.69 Å, where P had 3 Si at 2.32 Å and 1 Mg at 2.64 Å.", "HSE06 often makes so wide a gap too narrow, by a few tenths of an eV or, in the widest, by over 2 eV, so levels may lie further from one edge or both than is given, and one just inside the true gap may be missed."], "on_the_method": {"known_error": "This sort of defect wasn't checked systematically, but donors' levels deeper than 0.1 eV were 0.3 eV from measured ones on average, and anion vacancies' 0.5 eV."}}, "run_times": {"this_property": ["Our DFT code, r²SCAN single point (68 atoms, 2×2×2 k-mesh): 41 s on 4 vCPUs (Intel Xeon).", "Our DFT code, HSE06 single point with band energies (68 atoms, 4 k-points, bands at 3 k-points): 6.2 min on 32 vCPUs (Intel Xeon).", "Our DFT code, r²SCAN single point with band energies (68 atoms, 3×3×3 k-mesh, bands at 4 k-points): 40 s on 16 vCPUs (Intel Xeon).", "Our DFT code, r²SCAN DFPT Γ-point phonons, permittivity and Born charges with their ground state (68 atoms, 3×3×3 k-mesh, further k-points of its own for the field's response): 6.9 min on 16 vCPUs (Intel Xeon).", "pydefect, finite-size charge corrections, 15 runs: 2 s each on 4 vCPUs (Intel Xeon), summing to 30 s.", "Its runs, timed or not, include those on the perfect crystal, and the semilocal search for the defect's structures."]}}